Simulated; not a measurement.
{"formula": "SrGa2As2", "space_group": "P2/m", "property": "point defect", "of": {"defect": "P on As's site", "site": ["As", "2n", 0.244, 0.5, 0.0236]}, "method": {"name": "HSE06 supercell at one k-point, with the atoms held where r²SCAN left them after a search in PBEsol, and corrected for its size", "program": "VASP 6.6.1, with our DFT code for the band gap and the permittivities, and pydefect 0.10.1 for the correction"}, "notes": ["VASP then ran HSE06 on one of the defect's structures and on the perfect cell, with the atoms held. Those are the states that were stable in r²SCAN or might become so, and the hybrid hasn't tested any other charge. The valence-band top is the perfect cell's highest level, moved by r²SCAN's step from its k-point to the true top, and the gap of 0.8 eV is HSE06's by our DFT code.", "An electron that might trap itself beside it wasn't sought. Only the nearest neighbours are listed, so longer bonds may be left out."], "values": {"host_band_gap_eV": 0.83, "stable_charges": [0], "transition_levels": []}, "structure": {"cell": {"a": 9.621, "b": 4.056, "c": 12.559, "beta": 95.84}, "sites": [["Sr", "1a", 0, 0, 0], ["Sr", "1g", 0.5, 0, 0.5], ["Sr", "2n", 0.2011, 0.5, 0.2758], ["Ga", "2m", 0.1077, 0, 0.5633], ["Ga", "2m", 0.4, 0, 0.0533], ["Ga", "2n", 0.196, 0.5, 0.8238], ["Ga", "2n", 0.3932, 0.5, 0.7198], ["As", "2m", 0.0522, 0, 0.7576], ["As", "2m", 0.4504, 0, 0.2536], ["As", "2n", 0.244, 0.5, 0.0236], ["As", "2n", 0.2594, 0.5, 0.5343]], "relaxed_in": "r²SCAN", "starting_structure": "a calculated one from the Materials Project"}, "ground_state": {"method": "r²SCAN", "program": "our DFT code", "energy_above_hull_meV_per_atom": 0, "magnetic_order": "none"}, "notes_on_the_results": {"notes": ["Charges from +2 to −2 were calculated, in a supercell of 60 atoms whose images lie 9.6 Å apart. There, at one mean-value k-point, away from Γ, VASP relaxed 18 defect structures with PBEsol, and then, with r²SCAN, the best at each charge that the defect held. A relaxation stops, often at its first step in the second functional, once it is predicted to gain under 4 meV more in the first or 8 meV in the second, and that gain is counted. One that runs out of steps may have up to 50 meV left. The size correction (after Kumagai and Oba) uses a static permittivity of 16.7 to 18.6 by axis. Of three sites it is on the one that is lowest at a charge of 0, by 0.01 and 0.05 eV in PBEsol. Its other charges were started only there, and on another site its levels may differ. Of the four sites that As has, only three were calculated.", "The defect is neutral at every Fermi level, with no level found in the gap. No positive state was found to be stable in the gap. No negative state was found to be stable in the gap.", "Counting from the valence-band top, the study from r²SCAN's energies, in the same gap, has no level in the gap.", "At a charge of 0, it has 3 Ga at 2.43 to 2.47 Å, where As had 3 Ga at 2.52 Å.", "The remaining notes are on the crystal's structure and ground state.", "At its size, the gap in r²SCAN is typically 20 to 40% too narrow, by our tests, and can be under half the real one."], "on_the_method": {"known_error": "This sort of defect wasn't checked systematically, but donors' levels deeper than 0.1 eV were 0.3 eV from measured ones on average, and anion vacancies' 0.5 eV."}}, "run_times": {"this_property": ["Our DFT code, r²SCAN single point (20 atoms, 24 k-points): 19 s on 4 vCPUs (Intel Xeon 6975P-C).", "Our DFT code, HSE06 single point with band energies (20 atoms, 36 k-points, bands at 2 k-points): 31 min on 32 vCPUs (AMD EPYC).", "Our DFT code, r²SCAN single point with band energies (20 atoms, 48 k-points, bands at 4 k-points): 12 s on 16 vCPUs (AMD EPYC).", "Our DFT code, r²SCAN DFPT Γ-point phonons, permittivity and Born charges with their ground state (20 atoms, 84 k-points, further k-points of its own for the field's response): 9.8 min on 16 vCPUs (AMD EPYC).", "pydefect, finite-size charge corrections, 14 runs: 2 s each on 4 vCPUs, summing to 28 s.", "Its runs, timed or not, include those on the perfect crystal, and the semilocal search for the defect's structures."]}}